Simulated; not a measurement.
{"fragment": "Al(CH3CH(CH3)O)Cl2", "formula": "AlC3H7OCl2", "face": "Al₃Ti(110)", "about": "Part of a network of reactions for the thermal atomic layer deposition of Al3Ti on itself. The slab was cut from the crystal at rev-vdW-DF2's lattice (a = 3.833, c = 8.610 Å), and is 8.1 Å thick, with its lowest 57% of atoms held and Al outermost. In rev-vdW-DF2 it had the lowest surface energy of 23 endings of 9 low-index faces that aren't polar, each in its smallest cell, at chemical potentials midway between those of the film's equilibria with its two neighbouring solids. In rev-vdW-DF2's tests of this slab with Cl, CO and an adatom, a finer k-mesh than the energies' moved an energy of adsorption by up to 0.03 eV (1.9%), a wider cell (where the site was the same) by 0.007 eV (0.5%), and more held layers by 0.07 eV (4.5%), where the percentages are of those energies' mean size.", "method": "Plane-wave PAW DFT. rev-vdW-DF2 made the structures and vibrations, from starts that learned potentials proposed, and r²SCAN+rVV10, optB88-vdW and RPBE are single points on those structures. optB88-vdW is close kin to rev-vdW-DF2, so their agreement shows little, and RPBE has no dispersion, so it binds large fragments too weakly. A star marks what is adsorbed. Each fragment is alone in its cell on a clean face, where a film that grows is crowded and rough. Energies are electronic, with no zero-point energy unless they say so. The slab is Al66Ti18, with its lowest 48 atoms held, in a cell of 1.40 nm² by 27.5 Å, with a dipole correction. Its k-mesh is 2×2 shifted for structures and 3×3 shifted for energies, which are extrapolated from a Gaussian smearing of 0.2 eV. Each energy had a search for lower electronic states. rev-vdW-DF2's also tested for a magnet, and the other methods have spin only where it found one. Free molecules and solids were relaxed in rev-vdW-DF2 too, in cells and meshes of their own, and each method has one cutoff for them and the slab. Atoms count as bonded within 1.22 times the sum of their covalent radii plus 0.1 Å, and hollows of different stacking aren't told apart. Wavenumbers are with the slab held still, so by the reduced mass the stretch of a bond to one of its atoms is too low, by up to about half where that atom is much the lighter.", "search": "The learned potential PET-MAD relaxed 112 starts, which were made by docking it at random sites. It then tried 96 changes to the lowest. Another learned potential relaxed 144 more starts. DFT relaxed 5 of the proposed structures.", "known_errors": ["Against 9 binding energies of H, O and small molecules on Ru, Rh and Ir, derived from measurements, the mean absolute error was 0.33 eV (29% of the mean size) in rev-vdW-DF2, 0.49 (43%) in r²SCAN+rVV10, 0.33 (29%) in optB88-vdW and 0.29 (25%) in RPBE. In rev-vdW-DF2, all of them were too strong. RPBE's error is mostly that of NH₃ and two alkanes, which it binds too weakly or not at all. In rev-vdW-DF2, 7 differences between them of over 0.2 eV (0.61 on average) were 25% off, and 100% had the right sign. So rev-vdW-DF2 missed our pass mark (0.2 eV and 25%, with differences under 50% off and 85% right in sign). Trends between faces are barely tested. No measured case had a halogen, a precursor or a large ligand, or was on Mo or a compound.", "In all 26 whole reactions that were checked against tabulated enthalpies (of metal halides, carbonyls and RuO₄), all four methods put the way from the gaseous precursor to the film too far uphill, by a mean 1.6 to 1.9 eV a molecule (47% to 57% of the mean size). Their spread doesn't show this error, and how it's shared among the steps is unknown.", "A random 75 early fragments were searched again, about three times as hard and from another seed. In rev-vdW-DF2 that found a state over 0.1 eV lower (3% of a mean formation energy) in 6 of them, by at most 0.8 eV. The larger ones among them had had about 50 to 65 starts on PET-MAD, where later ones have 112."], "first_starts_that_became_something_else_on_PET-MAD": {"Al(CH3CH(CH3)O)Cl* + Cl*": 2, "Al(CH3CH(CH3)O)* + 2 Cl*": 1}, "adsorption_energy_eV": {"reaction": "Al(CH3CH(CH3)O)Cl2(g) → Al(CH3CH(CH3)O)Cl2*", "rev-vdW-DF2": -2.67, "r²SCAN+rVV10": -2.82, "optB88-vdW": -2.72, "RPBE": -1.47, "range": "1.35 eV, 56% of their mean size (0.15 eV without RPBE)", "signs": "agree"}, "formation_energy_eV": {"reaction": "Al(solid) + 3 CH4(g) + H2O(g) + 2 HCl(g) → Al(CH3CH(CH3)O)Cl2* + 4.5 H2(g)", "rev-vdW-DF2": -3.37, "r²SCAN+rVV10": -3.35, "optB88-vdW": -3.74, "RPBE": -1.48, "range": "2.26 eV, 76% of their mean size (0.39 eV without RPBE)", "signs": "agree"}, "desorption": {"about": "Whole, by detailed balance with an ideal gas, assuming that every collision sticks with no barrier, on 15 sites a nm². It may react sooner. The adsorbate's atoms vibrate harmonically on a rigid slab, with imaginary modes and those under 50 cm⁻¹ raised to that, which understates the entropy of what is loosely bound.", "°C": [200, 300, 400], "rev-vdW-DF2_zero_point_change_on_adsorbing_eV": 0.01, "free_energy_of_adsorption_at_10_Pa_eV": {"rev-vdW-DF2": [-1.25, -0.96, -0.68], "r²SCAN+rVV10": [-1.4, -1.11, -0.83], "optB88-vdW": [-1.3, -1.01, -0.73], "RPBE": [-0.05, 0.24, 0.52]}, "log10_rate_constant_per_s": {"rev-vdW-DF2": [-9.5, -4.7, -1.4], "r²SCAN+rVV10": [-11.1, -6.0, -2.5], "optB88-vdW": [-10.0, -5.1, -1.7], "RPBE": [3.3, 5.9, 7.6], "range": [14.4, 11.9, 10.1], "range_without_RPBE": [1.6, 1.3, 1.1]}}, "in_rev-vdW-DF2": {"bonded": "Al to 4 Al and 1 Ti; O to 1 Al; Cl to 1 Al", "bonds_to_the_slab_Å": {"Al1–Ti(s)": [2.74], "Al1–Al(s)": [2.82, 2.94, 2.94, 3.04], "O12–Al(s)": [1.88], "Cl14–Al(s)": [2.4]}, "own_bonds_Å": {"C2–C6": 1.52, "C6–C8": 1.52, "Al1–O12": 1.86, "C6–O12": 1.47, "Al1–Cl13": 2.18, "Al1–Cl14": 2.37}, "bader_charge_e": -1.18, "bader_charges_e": {"Al1": 1.45, "C2": 0.02, "C6": 0.44, "C8": 0.02, "O12": -1.46, "Cl13": -0.82, "Cl14": -0.87}, "work_function_eV": {"clean": 4.3, "with_it": 4.34}, "d_band_centre_of_the_bonded_atoms_when_clean_eV": 1.23, "largest_move_of_a_slab_atom_Å": 0.17, "wavenumbers_cm-1": "32 45 52 60 80 96 98 141 159 171 178 238 259 302 313 391 413 425 440 589 812 899 905 914 1087 1123 1157 1318 1338 1349 1364 1424 1429 1441 1447 2922 2926 2948 2994 3002 3019 3023", "poses_and_their_eV_above_it_on_the_structures_mesh": [["Al to 4 Al and 1 Ti; O to 1 Al; Cl to 1 Al", 0.0], ["Al to 4 Al and 1 Ti; O to 1 Al; Cl to 1 Al", 0.03]], "structure_Å": "Al1 0.00 0.00 1.47; C2 2.95 1.72 3.45; H3 3.54 2.39 2.79; H4 3.22 1.97 4.49; H5 3.24 0.68 3.26; C6 1.47 1.93 3.23; H7 0.90 1.30 3.94; C8 1.03 3.37 3.37; H9 1.56 4.01 2.64; H10 -0.06 3.47 3.20; H11 1.26 3.75 4.38; O12 1.09 1.44 1.90; Cl13 -1.63 0.15 2.90; Cl14 1.28 -1.73 2.46; Ti(s) -0.06 -0.09 -1.27; Al(s) -1.42 -2.22 -0.05; Al(s) 1.38 2.09 0.16; Al(s) 1.35 -2.23 0.11; Al(s) -1.43 2.05 -0.09"}, "run_times": ["a search for a fragment's poses with the learned potential PET-MAD (98 atoms): 1,139 s on 16 vCPUs (Intel Xeon).", "relaxations with a learned potential, and not DFT (98 atoms): 36 s on one shared H100.", "rev-vdW-DF2 relaxation of a slab, 6 runs (84 to 98 atoms): 22 to 242 s each on 16 vCPUs (AMD EPYC, Intel Xeon).", "rev-vdW-DF2 single point on a slab, with a search for lower electronic states, 3 runs (84 to 98 atoms): 15 to 220 s each on 16 vCPUs (AMD EPYC).", "r²SCAN+rVV10 single point on a slab, with a search for lower electronic states, 2 runs (84 to 98 atoms): 85 to 130 s each on 16 vCPUs (AMD EPYC).", "optB88-vdW single point on a slab, with a search for lower electronic states, 2 runs (84 to 98 atoms): 29 to 68 s each on 16 vCPUs (AMD EPYC).", "RPBE single point on a slab, with a search for lower electronic states, 2 runs (84 to 98 atoms): 21 to 76 s each on 16 vCPUs (AMD EPYC, Intel Xeon).", "rev-vdW-DF2 force constants of an adsorbate by finite differences in the DFT code, 3 runs (98 atoms): 307 to 934 s each on 16 vCPUs (AMD EPYC, Intel Xeon)."]}